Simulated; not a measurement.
{"formula": "ScIrPtIn", "space_group": "I-4m2", "property": "optical response and colour of a metal", "method": {"name": "r²SCAN", "program": "dft", "known_error": "In our tests on 21 metals, its reflectance near 633 nm missed the measured one by 4 percentage points in the median, but by 19 to 28 in copper, TiN and AuAl₂, and in an earlier test by 38 in VN."}, "notes": ["The spectrum is that of independent particles, without local fields or spin–orbit coupling. The free electrons' damping isn't calculated, but taken as 0.1 eV. The transitions between bands are smeared by 0.1 eV, and their lifetimes, which would smooth peaks and dips, are left out.", "A reflectance is a flat surface's at normal incidence, and the colour is that of its mirror reflection in daylight. They and ε are means over polarisations. The film is free-standing and has that mean ε, and the sunlight is AM1.5G. The sphere is far smaller than the wavelength, and a value for a range is a mean over photon energy.", "The lowest plasmon is taken as the first energy at which ε₁ rises through zero with an ε₂ under 2, or under 5 if that zero is sharp. The strongest peak of energy loss can lie far higher. Over 8 eV ε₁ often grazes zero, so the plasmon can be many eV wide, and another zero could have counted. Its energy hasn't been tested against measurement."], "values": {"unscreened_plasma_energy_of_free_electrons_eV": 5.32, "least_unscreened_plasma_energy_over_polarisations_eV": 2.82, "polarisation_of_plasmon_and_onset": "along c", "lowest_plasmon_eV": 13.33, "interband_onset_eV": null, "reflectance_percent": {"450 nm": 49, "550 nm": 53, "633 nm": 57, "650 nm": 59}, "permittivity_at_633_nm": {"ε1": 2.6, "ε2": 20}, "interband_ε2": {"0.5 eV": 20, "0.75 eV": 18, "1 eV": 17, "1.25 eV": 18, "1.5 eV": 22, "2 eV": 20, "3 eV": 12, "5 eV": 12}, "colour_CIELAB": {"L*": 78, "a*": 1, "b*": 5, "C*": 5}, "sunlight_absorbed_by_an_opaque_piece_percent": 42, "daylight_through_a_10_nm_film_percent": 23, "width_of_hyperbolic_range_eV": 0.0, "absorption_of_a_small_sphere_in_water_um2_per_um3": {"400 to 700 nm": 16, "700 to 1350 nm": 3.7}, "mean_interband_ε2_from_800_to_2500_nm": 18}, "structure": {"cell": {"a": 4.281, "c": 7.365}, "sites": [["Sc", "2a", 0, 0, 0], ["Ir", "2c", 0, 0.5, 0.25], ["Pt", "2d", 0, 0.5, 0.75], ["In", "2b", 0, 0, 0.5]], "relaxed_in": "r²SCAN", "starting_structure": "a calculated one from the Alexandria database"}, "ground_state": {"method": "r²SCAN", "program": "dft", "energy_above_hull_meV_per_atom": 15, "magnetic_order": "none"}, "notes_on_the_results": {"notes": ["The free electrons' plasma energy is 5.32 eV (2.8 across c and 8.3 along c). The plasmon is given for light polarised along c, where the crystal conducts best. That polarisation's ε₁ first rises through zero at 2.78 eV, but with an ε₂ of 8.3 that is too damped to count as a plasmon. The lowest zero that is sharp, or has little loss, is the plasmon at 13.33 eV.", "Up to 8 eV, the mean ε₂ of the transitions between bands has a local peak of 24 at 1.6 eV. For light polarised along c, the ε₂ of the transitions between bands is already over 1 at 0.3 eV, the lowest energy that is looked at, so no onset is given. A clear window, in which it stays under 1 just above the plasmon, is looked for only where the plasmon lies under 5 eV.", "At 633 nm, by axis, ε is 7.8 + 26i across c and −7.8 + 9.0i along c. Depending on the polarisation, it reflects 54% across c and 64% along c, a contrast of 9 points by the unrounded values.", "The absorption of a small sphere of it in water has no strong, clear peak between 0.5 and 5 eV, but rises to 43 μm² per μm³ by 5 eV. The sphere's plasmon needs ε₁ near −3.5 and a small ε₂.", "From 0.47 eV to 2.60 eV, ε₁ is negative for one polarisation and positive for another, and that is the widest of several such stretches. But to count as hyperbolic it has to be larger in size than ε₂ in both, and no such range is 0.05 eV wide. Within that stretch it comes nearest at 1.17 eV, where ε is 19 + 23i across c and −34 + 12i along c."]}, "run_times": {"this_property": ["r²SCAN single point with independent-particle optics (4 atoms, 800 k-points, 400-point k-mesh for the optics, 66 bands, k·p interpolation between the k-points): 37 s on 4 vCPUs (AMD EPYC)."]}}